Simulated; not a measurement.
{"material": "Zr₂Ag on 3C-SiC(110)", "family": "contacts to silicon carbide", "design": {"semiconductor": "3C-SiC", "face": "(110)", "contact": "Zr2Ag"}, "name": "Zr₂Ag on 3C-SiC(110)", "semiconductor": "3C-SiC", "semiconductor_face": "(110)", "contact": "Zr2Ag", "contact_structure": "relaxed from COD 1509570", "contact_space_group": "I4/mmm", "spin": "none, so any magnetic order is left out", "terminating_element": null, "segregated_element": null, "method": "Periodic cells of alternating semiconductor and contact, each with two interfaces and its own orientation of the contact, which takes the strain. The learned potential PET-MAD chose each cell's endings and arrangement. Our DFT code then relaxed all but the semiconductor's middle in r²SCAN (PAW, 480 eV). A barrier joins r²SCAN's Fermi level to the bulk's HSE06 band edges through the electrostatic potential in that middle, with spin–orbit coupling in the valence edge. It and the interface energy are means of the cell's two interfaces. The interface energy is against the bulk semiconductor and the strained contact, whose strain energy is the learned potential's, at the chemical potentials given, which are in the middle of any range that is left free, and against the pure element for any added atoms. That with no reservoir has each cell at the potentials that favour it least, of those that the two crystals allow. A relaxation has settled once its forces are under 0.12 eV/Å and the next step promises under 0.03 eV, or once they are under 0.35 eV/Å and two steps have gained under 0.03 eV.", "check_against_measurements": {"summary": "This method failed its comparison with measurements on such contacts. Against 8 published barriers of cleanly laid or reacted contacts on bare 6H-SiC, it was 0.39 eV off (root mean square), and 0.18 eV too high on average. Seven more, on oxygen-covered 3C-SiC, were 0.71 eV too low. Over all 15, the difference between two contacts was 0.51 eV off, which is worse than the 0.41 eV of predicting none, and had the right sign in only 12 of 23 pairs that differ by 0.2 eV or more. Most compounds, and interface energies, are unchecked. The calculated gaps are 0.11 to 0.14 eV under the measured ones in Hara's thesis (Kyoto University). So these values are this method's, and aren't known to be a real contact's.", "properties": {}}, "notes": ["with one cell, the barrier is that of the arrangement found, and another search could give a different one", "every interface is clean and at 0 K; the search lets the outer 3 to 4 Å of each crystal mix, which for a reactive metal can take up most or all of the contact, as that may be only 11 Å thick", "the search is short and can miss the lowest arrangement, and the barriers have no image lowering or band bending", "the k-mesh is shifted to leave out the zone's centre, so states at a band's very edge aren't sampled; a negative barrier means that the Fermi level lies in the band, and its size is rough", "VASP supplied the band edges' small steps from the k-mesh to the true extrema, and the spin–orbit shift"], "electron_barrier_eV": 0.6, "hole_barrier_eV": 1.62, "hse06_band_gap_eV": 2.22, "interface_energy_J_per_m2": 1.55, "interface_energy_with_no_reservoir_J_per_m2": 1.64, "values_are": "means over the cells", "cells_without_a_result": 0, "barrier_standard_error_eV": 0.27, "barrier_standard_error_is": "from the 0.27 eV by which such a contact's cells usually scatter", "chemical_potentials_against_the_elements_eV": {"Si": -0.36, "C": -0.36, "Zr": -0.08, "Ag": -0.16}, "cells": [{"contact_face": "(001)", "contact_strains_percent": [5.6, -0.4], "area_angstrom2": 67.0, "formula": "C70Ag18Si68Zr36", "electron_barrier_eV": 0.6, "hole_barrier_eV": 1.62, "interface_energy_J_per_m2": 1.55, "k_mesh": [4, 4, 1], "largest_force_eV_per_angstrom": 0.081, "relaxation_settled": true, "thickest_mixed_layer_angstrom": 0.0, "contact_atoms": 54, "contact_atoms_over_3.6_angstrom_from_the_semiconductors": 42, "structure_from_the_learned_potential": {"lattice_angstrom": [[-6.157, 4.354, 0.0], [-3.079, -8.707, 0.0], [1.543, -5.085, 38.888]], "species": ["Ag", "Ag", "Ag", "Ag", "Ag", "Ag", "Zr", "Zr", "Zr", "Zr", "Zr", "Zr", "C", "C", "C", "C", "Si", "Si", "C", "Si", "Si", "C", "Si", "Si", "Si", "C", "C", "Si", "Si", "C", "C", "Si", "Si", "C", "C", "C", "C", "Si", "Si", "C", "Si", "C", "C", "C", "Si", "Si", "Si", "Si", "C", "C", "Si", "Si", "C", "Si", "C", "Si", "C", "Si", "C", "Si", "C", "Si", "C", "Si", "C", "Si", "C", "Si", "C", "Si", "C", "Si", "C", "Si", "C", "Si", "C", "Si", "C", "Si", "C", "Si", "C", "Si", "C", "Si", "C", "Si", "C", "Si", "C", "Si", "C", "Si", "C", "Si", "C", "Si", "C", "Si", "C", "Si", "C", "Si", "C", "Si", "C", "Si", "C", "Si", "C", "Si", "C", "Si", "C", "Si", "C", "Si", "C", "Si", "C", "Si", "C", "Si", "C", "Si", "C", "Si", "C", "Si", "C", "C", "Si", "C", "Si", "C", "C", "Si", "Si", "Si", "C", "Si", "C", "Si", "Si", "Si", "C", "C", "C", "C", "Zr", "Zr", "Zr", "Zr", "Zr", "Zr", "Ag", "Ag", "Ag", "Ag", "Ag", "Ag", "Zr", "Zr", "Zr", "Zr", "Zr", "Zr", "Zr", "Zr", "Zr", "Zr", "Zr", "Zr", "Ag", "Ag", "Ag", "Ag", "Ag", "Ag", "Zr", "Zr", "Zr", "Zr", "Zr", "Zr", "Zr", "Zr", "Zr", "Zr", "Zr", "Zr"], "cartesian_positions_angstrom": [[-3.784, 1.092, -15.515], [-2.586, -1.593, -15.305], [-3.78, -5.985, -15.175], [-7.16, -0.37, -15.135], [-5.448, -3.004, -14.977], [-8.271, -3.893, -14.714], [-6.168, 2.229, -13.765], [-6.209, -5.604, -13.62], [-4.841, -0.429, -13.31], [-3.012, -3.645, -13.276], [-1.605, 0.146, -12.996], [-7.693, -2.364, -12.083], [-3.054, -5.231, -11.642], [-3.08, -1.104, -11.619], [-6.227, 3.269, -11.592], [-6.028, -1.109, -11.568], [-4.574, -6.283, -11.549], [-4.656, 2.226, -11.515], [-6.212, -5.31, -11.506], [-1.537, -2.244, -11.48], [-4.575, -2.256, -11.42], [-4.63, -7.606, -10.111], [-3.08, -8.7, -10.055], [-3.094, 0.001, -10.052], [-6.144, -0.042, -10.045], [-7.719, -3.271, -10.026], [-4.624, 1.084, -10.011], [-3.044, -4.36, -10.009], [-6.188, -4.323, -9.963], [-1.512, -3.294, -9.941], [-4.602, -3.308, -9.907], [-7.7, -2.189, -8.503], [-4.623, -6.53, -8.496], [-6.162, 3.275, -8.492], [-3.07, -1.076, -8.489], [-3.078, -5.459, -8.481], [-6.156, -1.096, -8.475], [-4.623, 2.18, -8.463], [-1.53, -2.17, -8.447], [-6.161, -5.45, -8.457], [-4.612, -2.167, -8.428], [-4.618, -7.617, -6.952], [-7.692, -3.263, -6.937], [-4.624, 1.088, -6.932], [-3.074, -8.702, -6.941], [-3.078, 0.007, -6.937], [-6.163, -0.003, -6.932], [-3.079, -4.362, -6.931], [-1.543, -3.265, -6.92], [-4.613, -3.268, -6.909], [-6.156, -4.355, -6.918], [-4.616, -2.174, -5.38], [-6.157, -5.445, -5.386], [-4.62, 2.177, -5.388], [-6.158, -1.088, -5.39], [-1.54, -2.174, -5.385], [-3.078, -5.446, -5.391], [-4.617, -6.532, -5.395], [-3.078, -1.083, -5.394], [-7.695, -2.179, -5.392], [-6.158, 3.269, -5.396], [-3.079, 0.0, -3.848], [-4.618, -3.265, -3.848], [-6.157, -4.354, -3.848], [-4.618, 1.088, -3.848], [0.0, 0.0, -3.848], [-1.539, -3.265, -3.848], [-3.079, -4.354, -3.848], [-1.539, 1.088, -3.848], [-6.157, 0.0, -3.848], [-7.696, -3.265, -3.848], [-4.618, -6.531, -2.309], [-3.079, -1.088, -2.309], [-4.618, -2.177, -2.309], [-6.157, -5.442, -2.309], [-7.696, -2.177, -2.309], [-6.157, 3.265, -2.309], [-1.539, -2.177, -2.309], [-3.079, -5.442, -2.309], [-4.618, 2.177, -2.309], [-6.157, -1.088, -2.309], [-3.079, -4.354, -0.77], [-1.539, 1.088, -0.77], [-3.079, 0.0, -0.77], [-4.618, -3.265, -0.77], [-6.157, 0.0, -0.77], [-7.696, -3.265, -0.77], [0.0, 0.0, -0.77], [-1.539, -3.265, -0.77], [-6.157, -4.354, -0.77], [-4.618, 1.088, -0.77], [-1.539, -2.177, 0.77], [-3.079, -5.442, 0.77], [-4.618, -6.531, 0.77], [-3.079, -1.088, 0.77], [-4.618, 2.177, 0.77], [-6.157, -1.088, 0.77], [-7.696, -2.177, 0.77], [-6.157, 3.265, 0.77], [-4.618, -2.177, 0.77], [-6.157, -5.442, 0.77], [0.0, 0.0, 2.309], [-1.539, -3.265, 2.309], [-3.079, -4.354, 2.309], [-1.539, 1.088, 2.309], [-6.157, -4.354, 2.309], [-4.618, 1.088, 2.309], [-6.157, 0.0, 2.309], [-7.696, -3.265, 2.309], [-3.079, 0.0, 2.309], [-4.618, -3.265, 2.309], [-7.696, -2.177, 3.848], [-6.157, 3.265, 3.848], [-1.539, -2.177, 3.848], [-3.079, -5.442, 3.848], [-4.618, -2.177, 3.848], [-6.157, -5.442, 3.848], [-4.618, 2.177, 3.848], [-6.157, -1.088, 3.848], [-4.618, -6.531, 3.848], [-3.079, -1.088, 3.848], [-6.163, -0.014, 5.417], [-7.701, -3.257, 5.406], [0.01, 0.008, 5.37], [-1.539, -3.283, 5.396], [-3.074, 0.014, 5.358], [-4.621, -3.277, 5.377], [-6.162, -4.353, 5.382], [-4.618, 1.081, 5.393], [-3.082, -4.358, 5.404], [-1.53, 1.102, 5.407], [-3.063, -1.132, 6.831], [-4.648, -2.15, 6.884], [-6.132, 3.235, 6.86], [-1.507, -2.186, 6.927], [-6.178, -1.097, 6.94], [-6.164, -5.448, 6.928], [-4.633, -6.53, 6.971], [-7.695, -2.173, 6.97], [-4.606, 2.134, 6.964], [-3.089, -5.432, 7.02], [-3.036, -0.081, 8.344], [-4.671, -3.145, 8.423], [-6.155, 4.285, 8.396], [-6.196, -4.314, 8.435], [-3.035, -4.117, 8.462], [-4.49, 1.067, 8.486], [-7.765, -3.264, 8.51], [-4.619, -7.637, 8.537], [-1.52, -3.059, 8.559], [-6.154, -0.187, 8.996], [-3.144, -6.395, 9.914], [-1.469, -1.47, 10.188], [-3.306, 1.75, 10.23], [-4.667, -3.435, 10.537], [-7.706, -4.306, 10.685], [-6.724, -1.713, 11.626], [-3.906, -0.841, 11.892], [-5.628, 1.793, 12.047], [-2.246, -3.814, 12.094], [-1.05, 0.578, 12.223], [-5.321, -5.438, 12.44], [-3.249, 1.146, 14.052], [-1.654, -1.697, 13.991], [-6.186, -0.257, 14.094], [-4.696, -3.076, 13.984], [-2.965, -6.078, 13.894], [-7.735, -4.613, 13.96], [-5.469, 1.971, 16.051], [-3.911, -0.988, 16.1], [-2.387, -3.903, 16.011], [-6.985, -2.464, 16.076], [-5.402, -5.342, 15.952], [-0.811, 0.501, 15.995], [-1.596, -1.739, 17.861], [-6.26, -0.23, 17.866], [-4.657, -3.206, 17.877], [-3.131, -6.02, 17.954], [-7.718, -4.612, 17.939], [-3.139, 1.251, 17.87], [-5.457, 1.905, 19.789], [-3.9, -1.002, 19.729], [-2.324, -3.872, 19.849], [-6.961, -2.402, 19.82], [-5.466, -5.298, 19.761], [-0.832, 0.446, 19.7], [-1.612, -1.625, 21.831], [-6.044, -0.268, 21.907], [-4.652, -3.161, 21.848], [-3.238, -6.112, 21.744], [-7.807, -4.601, 21.814], [-3.1, 1.194, 21.722]]}, "structure_relaxed_in_r2scan": {"lattice_angstrom": [[-6.157, 4.354, 0.0], [-3.079, -8.707, 0.0], [1.542, -5.094, 38.834]], "species": ["Ag", "Ag", "Ag", "Ag", "Ag", "Ag", "Zr", "Zr", "Zr", "Zr", "Zr", "Zr", "C", "C", "C", "C", "Si", "Si", "C", "Si", "Si", "C", "Si", "Si", "Si", "C", "C", "Si", "Si", "C", "C", "Si", "Si", "C", "C", "C", "C", "Si", "Si", "C", "Si", "C", "C", "C", "Si", "Si", "Si", "Si", "C", "C", "Si", "Si", "C", "Si", "C", "Si", "C", "Si", "C", "Si", "C", "Si", "C", "Si", "C", "Si", "C", "Si", "C", "Si", "C", "Si", "C", "Si", "C", "Si", "C", "Si", "C", "Si", "C", "Si", "C", "Si", "C", "Si", "C", "Si", "C", "Si", "C", "Si", "C", "Si", "C", "Si", "C", "Si", "C", "Si", "C", "Si", "C", "Si", "C", "Si", "C", "Si", "C", "Si", "C", "Si", "C", "Si", "C", "Si", "C", "Si", "C", "Si", "C", "Si", "C", "Si", "C", "Si", "C", "Si", "C", "Si", "C", "C", "Si", "C", "Si", "C", "C", "Si", "Si", "Si", "C", "Si", "C", "Si", "Si", "Si", "C", "C", "C", "C", "Zr", "Zr", "Zr", "Zr", "Zr", "Zr", "Ag", "Ag", "Ag", "Ag", "Ag", "Ag", "Zr", "Zr", "Zr", "Zr", "Zr", "Zr", "Zr", "Zr", "Zr", "Zr", "Zr", "Zr", "Ag", "Ag", "Ag", "Ag", "Ag", "Ag", "Zr", "Zr", "Zr", "Zr", "Zr", "Zr", "Zr", "Zr", "Zr", "Zr", "Zr", "Zr"], "cartesian_positions_angstrom": [[-3.731, 1.087, -15.447], [-2.606, -1.61, -15.287], [-3.756, -5.934, -15.149], [-7.082, -0.3, -15.231], [-5.432, -2.935, -14.929], [-8.223, -3.809, -14.723], [-6.079, 2.363, -13.801], [-6.173, -5.515, -13.608], [-4.918, -0.366, -13.246], [-2.986, -3.675, -13.274], [-1.645, 0.103, -13.034], [-7.702, -2.381, -12.059], [-3.071, -5.239, -11.65], [-3.091, -1.102, -11.629], [-6.224, 3.282, -11.596], [-6.049, -1.126, -11.55], [-4.561, -6.35, -11.548], [-4.66, 2.206, -11.53], [-6.2, -5.364, -11.493], [-1.525, -2.256, -11.507], [-4.591, -2.307, -11.476], [-4.628, -7.602, -10.057], [-3.086, -8.702, -10.046], [-3.093, 0.002, -10.051], [-6.153, -0.04, -10.03], [-7.717, -3.285, -10.009], [-4.629, 1.077, -10.012], [-3.048, -4.363, -10.008], [-6.185, -4.338, -9.964], [-1.518, -3.292, -9.956], [-4.608, -3.31, -9.926], [-7.702, -2.188, -8.492], [-4.625, -6.528, -8.477], [-6.163, 3.27, -8.485], [-3.073, -1.085, -8.492], [-3.078, -5.456, -8.476], [-6.16, -1.099, -8.47], [-4.623, 2.178, -8.467], [-1.529, -2.175, -8.455], [-6.161, -5.449, -8.45], [-4.618, -2.172, -8.442], [-4.617, -7.622, -6.94], [-7.694, -3.265, -6.931], [-4.624, 1.085, -6.932], [-3.074, -8.706, -6.938], [-3.079, 0.003, -6.94], [-6.163, -0.004, -6.932], [-3.079, -4.359, -6.931], [-1.543, -3.266, -6.922], [-4.615, -3.267, -6.914], [-6.158, -4.355, -6.918], [-4.618, -2.176, -5.383], [-6.157, -5.445, -5.384], [-4.619, 2.175, -5.389], [-6.158, -1.088, -5.389], [-1.54, -2.176, -5.386], [-3.079, -5.445, -5.39], [-4.618, -6.533, -5.392], [-3.079, -1.086, -5.395], [-7.697, -2.179, -5.391], [-6.157, 3.266, -5.394], [-3.079, 0.0, -3.848], [-4.618, -3.265, -3.848], [-6.157, -4.354, -3.848], [-4.618, 1.088, -3.848], [0.0, 0.0, -3.848], [-1.539, -3.265, -3.848], [-3.079, -4.354, -3.848], [-1.539, 1.088, -3.848], [-6.157, 0.0, -3.848], [-7.696, -3.265, -3.848], [-4.618, -6.531, -2.309], [-3.079, -1.088, -2.309], [-4.618, -2.177, -2.309], [-6.157, -5.442, -2.309], [-7.696, -2.177, -2.309], [-6.157, 3.265, -2.309], [-1.539, -2.177, -2.309], [-3.079, -5.442, -2.309], [-4.618, 2.177, -2.309], [-6.157, -1.088, -2.309], [-3.079, -4.354, -0.77], [-1.539, 1.088, -0.77], [-3.079, 0.0, -0.77], [-4.618, -3.265, -0.77], [-6.157, 0.0, -0.77], [-7.696, -3.265, -0.77], [0.0, 0.0, -0.77], [-1.539, -3.265, -0.77], [-6.157, -4.354, -0.77], [-4.618, 1.088, -0.77], [-1.539, -2.177, 0.77], [-3.079, -5.442, 0.77], [-4.618, -6.531, 0.77], [-3.079, -1.088, 0.77], [-4.618, 2.177, 0.77], [-6.157, -1.088, 0.77], [-7.696, -2.177, 0.77], [-6.157, 3.265, 0.77], [-4.618, -2.177, 0.77], [-6.157, -5.442, 0.77], [0.0, 0.0, 2.309], [-1.539, -3.265, 2.309], [-3.079, -4.354, 2.309], [-1.539, 1.088, 2.309], [-6.157, -4.354, 2.309], [-4.618, 1.088, 2.309], [-6.157, 0.0, 2.309], [-7.696, -3.265, 2.309], [-3.079, 0.0, 2.309], [-4.618, -3.265, 2.309], [-7.696, -2.177, 3.848], [-6.157, 3.265, 3.848], [-1.539, -2.177, 3.848], [-3.079, -5.442, 3.848], [-4.618, -2.177, 3.848], [-6.157, -5.442, 3.848], [-4.618, 2.177, 3.848], [-6.157, -1.088, 3.848], [-4.618, -6.531, 3.848], [-3.079, -1.088, 3.848], [-6.163, -0.01, 5.41], [-7.702, -3.259, 5.402], [0.009, 0.005, 5.378], [-1.539, -3.277, 5.394], [-3.079, 0.008, 5.369], [-4.622, -3.273, 5.373], [-6.162, -4.352, 5.387], [-4.62, 1.082, 5.39], [-3.084, -4.352, 5.392], [-1.535, 1.096, 5.41], [-3.068, -1.13, 6.852], [-4.643, -2.16, 6.887], [-6.138, 3.243, 6.881], [-1.509, -2.185, 6.929], [-6.176, -1.107, 6.927], [-6.17, -5.451, 6.933], [-4.632, -6.523, 6.97], [-7.704, -2.169, 6.964], [-4.616, 2.139, 6.952], [-3.088, -5.423, 6.972], [-3.048, -0.129, 8.403], [-4.661, -3.187, 8.415], [-6.147, 4.28, 8.433], [-6.201, -4.322, 8.45], [-3.022, -4.177, 8.466], [-4.51, 1.051, 8.473], [-7.764, -3.244, 8.519], [-4.632, -7.623, 8.552], [-1.53, -3.069, 8.567], [-6.16, -0.211, 8.979], [-3.186, -6.425, 9.968], [-1.45, -1.518, 10.192], [-3.381, 1.822, 10.164], [-4.635, -3.343, 10.529], [-7.618, -4.161, 10.726], [-6.674, -1.626, 11.658], [-3.889, -0.768, 11.848], [-5.555, 1.847, 12.137], [-2.233, -3.769, 12.093], [-1.073, 0.55, 12.201], [-5.257, -5.448, 12.372], [-3.226, 1.125, 14.004], [-1.677, -1.692, 13.988], [-6.172, -0.241, 14.086], [-4.699, -3.043, 13.928], [-2.927, -6.075, 13.828], [-7.742, -4.603, 13.91], [-5.448, 1.995, 16.009], [-3.901, -0.98, 16.108], [-2.408, -3.918, 15.965], [-6.994, -2.488, 16.052], [-5.399, -5.348, 15.881], [-0.807, 0.516, 15.962], [-1.579, -1.762, 17.821], [-6.286, -0.229, 17.798], [-4.672, -3.235, 17.874], [-3.129, -6.006, 17.966], [-7.713, -4.617, 17.956], [-3.116, 1.283, 17.885], [-5.47, 1.887, 19.787], [-3.905, -1.007, 19.702], [-2.316, -3.867, 19.867], [-6.958, -2.377, 19.806], [-5.458, -5.29, 19.784], [-0.831, 0.438, 19.662], [-1.607, -1.601, 21.843], [-6.009, -0.256, 21.923], [-4.656, -3.133, 21.836], [-3.221, -6.13, 21.744], [-7.833, -4.595, 21.779], [-3.094, 1.192, 21.701]]}}], "notes_on_the_results": {"notes": ["the search could add or remove atoms at the chemical potentials given, as if from a reservoir, and the interface energy includes what that gained; had the two crystals been their only source, with pure elements left over, the same cells would give 1.64 J/m², or less if those elements reacted in turn"]}, "run_times": ["structure search with the learned potential PET-MAD (192 atoms): 599 s on 16 vCPUs (Intel Xeon).", "r²SCAN relaxation in our DFT code (192 atoms): 302 s on 16 vCPUs (Intel Xeon).", "r²SCAN single point in our DFT code (192 atoms): 1,319 s on 16 vCPUs (Intel Xeon)."]}